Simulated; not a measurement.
{"formula": "MgNiSi", "space_group": "I4/mmm", "property": "Bader charges", "method": {"name": "r²SCAN, with Bader's analysis of the density", "program": "our DFT code", "known_error": "In our tests on over 100 crystals, our DFT code's and VASP's mean charges of an element differed by 0.01 e in the median, and by about 0.3 e at most, in perchlorates, where our DFT code's match a calculation with all the electrons."}, "notes": ["A Bader charge is not an oxidation state: in a salt it's usually smaller, and in an alloy it also counts how the atoms share the space.", "Our own script averages the atoms' charges, and gives any maximum of the density on a bond between two like atoms of a non-metal or metalloid to those atoms.", "Electrons between the atoms, as in an electride, count as an atom's unless the density has a maximum there."], "caution": "The crystal's structure or ground state is in some doubt; see the notes after the results.", "values": {"mean_charges_e": {"Mg": 1.6, "Ni": -0.73, "Si": -0.87}, "mean_basin_volumes_Å3": {"Mg": 6.1, "Ni": 14.9, "Si": 23.8}}, "structure": {"cell": {"a": 3.897, "c": 11.813}, "sites": [["Mg", "4e", 0, 0, 0.1574], ["Ni", "4c", 0, 0.5, 0], ["Si", "4e", 0, 0, 0.391]], "relaxed_in": "r²SCAN", "starting_structure": "a calculated one from the Alexandria database"}, "ground_state": {"method": "r²SCAN", "program": "our DFT code", "energy_above_hull_meV_per_atom": 48, "magnetic_order": "none"}, "notes_on_the_results": {"notes": ["The remaining notes are on the crystal's structure and ground state.", "The crystal lies 48 meV per atom above another structure of this formula, one built by analogy with a form of MgNiGe, in space group Pnma."]}, "run_times": {"this_property": ["Our DFT code, r²SCAN single point with Bader charges (6 atoms, 972 k-points): 26 s on 4 vCPUs (Intel Xeon)."]}}